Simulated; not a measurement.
{"formula": "LaRhPt4", "space_group": "Cmmm", "property": "optical response and colour of a metal", "method": {"name": "r²SCAN", "program": "dft", "known_error": "In our tests on 21 metals, its reflectance near 633 nm missed the measured one by 4 percentage points in the median, but by 19 to 28 in copper, TiN and AuAl₂, and in an earlier test by 38 in VN."}, "notes": ["The spectrum is that of independent particles, without local fields or spin–orbit coupling. The free electrons' damping isn't calculated, but taken as 0.1 eV. The transitions between bands are smeared by 0.1 eV, and their lifetimes, which would smooth peaks and dips, are left out.", "A reflectance is a flat surface's at normal incidence, and the colour is that of its mirror reflection in daylight. They and ε are means over polarisations. The film is free-standing and has that mean ε, and the sunlight is AM1.5G. The sphere is far smaller than the wavelength, and a value for a range is a mean over photon energy.", "r²SCAN misplaces the f levels of La, so the transitions from or to them are unreliable.", "The lowest plasmon is taken as the first energy at which ε₁ rises through zero with an ε₂ under 2, or under 5 if that zero is sharp."], "structure": {"cell": {"a": 5.421, "b": 9.301, "c": 4.374}, "sites": [["La", "2a", 0, 0, 0], ["Rh", "2c", 0.5, 0, 0.5], ["Pt", "4f", 0.25, 0.25, 0.5], ["Pt", "4i", 0, 0.337, 0]], "relaxed_in": "r²SCAN", "starting_structure": "a guess, made by putting other elements into another crystal's structure, and relaxing or resizing it with learned potentials"}, "values": {"unscreened_plasma_energy_of_free_electrons_eV": 4.45, "least_unscreened_plasma_energy_over_polarisations_eV": 3.83, "polarisation_of_plasmon_and_onset": "along c", "lowest_plasmon_eV": null, "interband_onset_eV": null, "reflectance_percent": {"450 nm": 60, "550 nm": 61, "633 nm": 64, "650 nm": 64}, "permittivity_at_633_nm": {"ε1": -8.6, "ε2": 24}, "interband_ε2": {"0.5 eV": 95, "0.75 eV": 56, "1 eV": 55, "1.25 eV": 41, "1.5 eV": 32, "2 eV": 23, "3 eV": 15, "5 eV": 7.7}, "plasmonic_quality_−ε1/ε2_at_633_nm": 0.35, "colour_CIELAB": {"L*": 83, "a*": 0, "b*": 2, "C*": 2}, "sunlight_absorbed_by_an_opaque_piece_percent": 34, "daylight_through_a_10_nm_film_percent": 20, "width_of_hyperbolic_range_eV": 0.0, "absorption_of_a_small_sphere_in_water_um2_per_um3": {"400 to 700 nm": 13, "700 to 1350 nm": 3.7}, "mean_interband_ε2_from_800_to_2500_nm": 52}, "ground_state": {"method": "r²SCAN", "program": "dft", "energy_above_hull_meV_per_atom": 0, "magnetic_order": "none"}, "notes_on_the_results": {"notes": ["The free electrons' plasma energy is 4.45 eV (3.8 along a, 4.1 along b and 5.3 along c). The plasmon is given for light polarised along c, where the crystal conducts best. That polarisation's ε₁ first rises through zero at 7.84 eV, but with an ε₂ of 2.8 that is too damped to count as a plasmon. With such a loss a zero counts only if its width is under a fifth of its energy, and this one's width is 2.63 eV. That polarisation has no plasmon up to 24 eV.", "For light polarised along c, the ε₂ of the transitions between bands is already over 1 at 0.3 eV, the lowest energy that is looked at, so no onset is given.", "At 633 nm, by axis, ε is 0.00 + 27i along a, −4.1 + 20i along b and −22 + 27i along c. Depending on the polarisation, it reflects 58% along a, 58% along b and 75% along c, a contrast of 17 points.", "The absorption of a small sphere of it in water has no strong, clear peak between 0.5 and 5 eV, but rises to 74 μm² per μm³ by 5 eV. The sphere's plasmon needs ε₁ near −3.5 and a small ε₂.", "From 1.52 eV to 1.88 eV, ε₁ is negative for one polarisation and positive for another, and that is the widest of several such stretches. But to count as hyperbolic it has to be larger in size than ε₂ in both, and no such range is 0.05 eV wide. Within that stretch it comes nearest at 1.60 eV, where ε is 0.65 + 29i along a, −7.2 + 27i along b and −22 + 36i along c."]}, "run_times": {"this_property": ["r²SCAN single point with independent-particle optics (6 atoms, 576 k-points, 144-point k-mesh for the optics, 121 bands, k·p interpolation between the k-points): 75 s on 4 vCPUs (AMD EPYC)."]}}